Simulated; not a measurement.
{"formula": "Ca6Pt2In", "space_group": "Immm", "property": "Bader charges", "method": {"name": "r²SCAN, with Bader's analysis of the density", "program": "our DFT code", "known_error": "In our tests on over 100 crystals, our DFT code's and VASP's mean charges of an element differed by 0.01 e in the median, and by about 0.3 e at most, in perchlorates, where our DFT code's match a calculation with all the electrons."}, "notes": ["Sites are numbered by element in the order of the structure's list, and are given only where an element's atoms differ by 0.05 e or more.", "A Bader charge is not an oxidation state: in a salt it's usually smaller, and in an alloy it also counts how the atoms share the space.", "Our own script averages the atoms' charges, and gives any maximum of the density on a bond between two like atoms of a non-metal or metalloid to those atoms.", "The values leave out spin–orbit coupling."], "caution": "Some of these results are doubtful; see the notes after them.", "structure": {"cell": {"a": 9.622, "b": 9.769, "c": 11.069}, "sites": [["Ca", "8l", 0, 0.3038, 0.2445], ["Ca", "8m", 0.1788, 0, 0.1568], ["Ca", "8n", 0.2937, 0.3225, 0], ["Pt", "4g", 0, 0.1965, 0], ["Pt", "4i", 0, 0, 0.3675], ["In", "2b", 0, 0.5, 0.5], ["In", "2d", 0.5, 0, 0.5]], "relaxed_in": "r²SCAN", "starting_structure": "a calculated one from the Alexandria database"}, "values": {"mean_charges_e": null}, "ground_state": {"method": "r²SCAN", "program": "our DFT code", "energy_above_hull_meV_per_atom": 45, "magnetic_order": "ferromagnetic"}, "notes_on_the_results": {"notes": ["A run for this analysis departs from the ground state's: a moment differs by 0.65 μB. So one of the two isn't converged, or they are in different states. For that reason its figures, which follow, don't count as the crystal's values.", "Bader charges, in e, as each element's mean: Ca +1.20, Pt −2.48 and In −2.24.", "Where an element's atoms differ, their charges by site are: Ca1 +1.10, Ca2 +1.23, Ca3 +1.27, Pt1 −2.55, Pt2 −2.41, In1 −2.99 and In2 −1.50.", "The atoms' regions have mean volumes, in Å³, of: Ca 18.2, Pt 46.1 and In 58.5.", "The remaining notes are on the crystal's structure and ground state.", "DFT often gives a metal weak moments that the real one lacks, so this one's may not be real."]}, "run_times": {"this_property": ["Our DFT code, r²SCAN single point with Bader charges, 2 runs (18 atoms, 192 k-points, spin-polarised): 1.7 to 2.2 min each on 16 vCPUs (AMD EPYC)."]}}